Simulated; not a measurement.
{"formula": "BaBS3", "space_group": "P1", "property": "band gap", "method": {"name": "HSE06, without phonons or spin–orbit coupling, but for the values that name the coupling", "program": "dft", "known_error": "In our tests on 150 semiconductors to which it gave 1 to 4 eV, HSE06 missed the measured gap by 0.3 eV on average, and was up to about 1 eV too narrow in ionic ones."}, "notes": ["Coordinates of k are in the reciprocal axes of the conventional cell."], "caution": "The crystal's structure or ground state is in some doubt; see the notes after the results.", "structure": {"cell": {"a": 6.174, "b": 6.401, "c": 7.58, "alpha": 88.75, "beta": 77.74, "gamma": 59.67}, "sites": [["Ba", "1a", 0, 0, 0], ["Ba", "1a", 0.0525, 0.5237, 0.549], ["B", "1a", 0.4355, 0.2077, 0.843], ["B", "1a", 0.5421, 0.7387, 0.2769], ["S", "1a", -0.0173, 0.0693, 0.573], ["S", "1a", 0.112, 0.4404, 0.9519], ["S", "1a", 0.4647, 0.5396, 0.2138], ["S", "1a", 0.5771, 0.8927, 0.8614], ["S", "1a", 0.608, 0.3392, 0.6987], ["S", "1a", 0.6141, 0.9341, 0.3537]], "relaxed_in": "r²SCAN+rVV10", "starting_structure": "a calculated one from the Alexandria database"}, "values": {"band_gap_eV": 3.29, "gap_type": "indirect", "valence_top_at": "zone-boundary point k = (0, 0.5, 0)", "conduction_bottom_at": "zone-boundary point k = (0.5, 0, 0)", "least_direct_gap_eV": 3.46, "least_direct_gap_at": "zone-boundary point k = (0, 0.5, 0)", "band_gap_with_spin_orbit_eV": 3.29}, "ground_state": {"method": "r²SCAN+rVV10", "program": "dft", "energy_above_hull_meV_per_atom": 97, "band_gap_eV": 2.6, "magnetic_order": "none"}, "notes_on_the_results": {"notes": ["Spin–orbit coupling doesn't change the gap in r²SCAN on this structure, and so is taken not to change HSE06's.", "The remaining notes are on the crystal's structure and ground state.", "The crystal's relaxation moved far from the starting structure.", "Another structure of this formula, one from Alexandria in space group P1 too but with its atoms arranged differently, lies 42 meV per atom below the crystal."]}, "run_times": {"this_property": ["HSE06 single point with band energies (10 atoms, 48 k-points, bands at 6 k-points): 17 s on 16 vCPUs (AMD EPYC).", "r²SCAN single point (10 atoms, 48 k-points): 10 s on 4 vCPUs (AMD EPYC).", "r²SCAN single point (10 atoms, 168 k-points): 10 s on 16 vCPUs (AMD EPYC).", "r²SCAN single point with band energies (10 atoms, 48 k-points, bands at 181 k-points): 10 s on 16 vCPUs (AMD EPYC).", "r²SCAN single point with band energies, 2 runs (10 atoms, 48 k-points): 12 s (bands at 15 k-points) and 23 s (bands at 45 k-points) on 4 vCPUs (AMD EPYC).", "r²SCAN+SOC single point with band energies (10 atoms, 48 k-points, with a search for the band edges over many further k-points): 28 s on 16 vCPUs (AMD EPYC).", "Together these used 20 vCPU-minutes.", "Of these, the runs added for a study of the band edges with spin–orbit coupling (methods run: r²SCAN, r²SCAN+SOC) used 16 vCPU-minutes.", "A calculation may also rest on runs that weren't added for it."]}}